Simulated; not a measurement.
{"formula": "Tl3USn2S6", "space_group": "C2/m", "property": "altermagnetism and spin splitting", "method": {"name": "r²SCAN+rVV10", "program": "dft", "known_error": "Its classing of a given order agreed with a second analysis for all 137 antiferromagnets in our tests, so it is as sure as the calculated order and structure."}, "notes": ["These values belong to the calculated collinear order, which may well not be the real one, and another order would have others.", "The values leave out spin–orbit coupling.", "The remaining notes are on the crystal's structure and ground state.", "A partly filled 5f shell has several states in r²SCAN, and a calculation can end in one that is up to 0.1 eV per atom above the lowest, with another gap and another ranking of the magnetic orders.", "The moments on uranium are the spins alone, without the orbital moment, which opposes the spin and is usually as large or larger. The real moments on uranium, and their order, may be quite different, or they may vanish.", "r²SCAN puts the filled 5f levels of uranium too high and the empty ones too low, so the real gap may be much wider than r²SCAN's.", "With spin–orbit coupling a gap in r²SCAN+rVV10 is usually too narrow, so it needn't be nearer the real one than the gap without.", "r²SCAN+rVV10 can choose the wrong magnetic order, or give one to a crystal that really has none."], "structure": {"cell": {"a": 7.189, "b": 12.301, "c": 7.562, "beta": 107.83}, "sites": [["Tl", "2a", 0, 0, 0], ["Tl", "4g", 0, 0.3283, 0], ["U", "2d", 0, 0.5, 0.5], ["Sn", "4h", 0, 0.1671, 0.5], ["S", "4i", 0.2658, 0, 0.7113], ["S", "8j", 0.2192, 0.3454, 0.6987]], "relaxed_in": "r²SCAN+rVV10", "starting_structure": "a calculated one from the Alexandria database"}, "values": {"is_altermagnet": false, "largest_spin_moment_within_a_sphere_μB": 1.24}, "ground_state": {"method": "r²SCAN+rVV10", "program": "dft", "energy_above_hull_meV_per_atom": 5, "magnetic_order": "antiferromagnetic"}, "notes_on_the_results": {"notes": ["In the calculated order, spins are parallel out to 7.19 Å, and opposed in all of the U–U pairs at 7.56 Å and in all at 8.69 Å. The real crystal's pattern can be another.", "It isn't an altermagnet, since a translation takes one spin's atoms to the other's, which makes the two spins' bands the same at every k-point. None of the orders that were searched is one."]}}